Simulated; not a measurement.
{"material": "amorphous SiO₂/largely crystalline HfO₂ with an oxide layer of 50% Li and 50% Sc", "family": "dipole layers between amorphous silica and largely crystalline hafnia", "design": {"dopant": "Sc", "codopant": "Li", "share": 50}, "added_cations_1e14_per_cm2": {"Li": 3.63, "Sc": 3.63}, "method": "Learned potentials made this structure. NEP89 quenched the two films, and PET-MAD relaxed them, and then, with every mass set to 25 u, melted the middle of the stack at 5000 K, held it at 3200 K for 4.5 ps, cooled it to 1400 K in 9 ps and then to 100 K, and relaxed it. r²SCAN at 500 eV (PAW, Γ point, dipole correction) then relaxed it for up to 12 steps, towards 0.12 eV/Å. Atoms tagged 0 stayed where the potentials put them, and those tagged 2 moved as one body. The undoped stacks' and crystalline oxides' values were calculated beforehand in the DFT code, with the same PAW files. A threshold shift is the vacuum step of a blank, which is the same stack with a layer of HfO₂, less this stack's.", "check_against_measurements": "This method missed its check: for six elements, differences between mean shifts were 0.32 V off, where 0.25 was allowed and predicting no change gives 0.44. That supports a large change's direction, and not its size. The other quantities are unchecked. No measured shift was compared for Li. Measured with Sc alone, in other stacks: −0.05 V for a whole film of its oxide, with fixed charge taken out (Adachi et al., ECS Transactions 11(4), 157, 2007).", "limits": "There is no silicon channel, gate metal or fixed charge, and the layer was put at the interface by hand. The potentials have no explicit long-range electrostatics. PET-MAD's energies favour large dipoles more than r²SCAN's do, so it probably exaggerates differences between layers. The slab's free faces can set its gap. The melt's height is fixed by an assumed volume for each oxide, which the added thickness mostly repeats.", "note": "This is one small glass. Its step scatters from glass to glass by 0.6 to 1.2 V, depending on the layer, so only the mean of many is a prediction. A state's shares are as the DFT code divides it among the atoms, and another division would give other shares.", "zero_of_the_shifts": "The blank only adds HfO₂ to HfO₂, which should shift nothing, yet its vacuum step lies 0.26 ± 0.05 V from that of the stack with no layer, for an unknown cause. So the zero of these shifts is unsure by about that much, and those from the blank were mostly more negative than the measured ones.", "threshold_shift_of_all_cells_V": {"mean": -0.654, "standard_error": 0.082, "cells": 128, "mean_from_the_stack_with_no_layer": -0.389}, "r2SCAN": {"vacuum_step_hafnia_less_silica_eV": 0.701, "slab_gap_eV": 3.01, "highest_filled_state_shares": {"O": 0.96, "Si": 0.0, "Hf": 0.04, "Li": 0.0, "Sc": 0.0}, "lowest_empty_state_shares": {"O": 0.62, "Si": 0.36, "Hf": 0.0, "Li": 0.02, "Sc": 0.0}, "threshold_shift_V": -2.293, "largest_force_left_eV_per_angstrom": 0.093, "dopants": {"Li": {"effective_coordination_number": 2.85, "oxygen_bond_angstrom": 1.953, "share_of_its_oxygens_on_Si": 0.73, "share_of_its_oxygens_on_Hf": 0.45}, "Sc": {"effective_coordination_number": 4.68, "oxygen_bond_angstrom": 2.084, "share_of_its_oxygens_on_Si": 0.33, "share_of_its_oxygens_on_Hf": 0.76}}, "Si_O_Si_bridges": 40, "oxygens_on_one_Si": 15, "O_O_bonds": 0}, "structure_from_the_learned_potentials": {"cell_angstrom": [10.5, 10.5, 28.0], "elements": "O O O Si O Si O Si O O O Si Si O Si O Si O O Si O O O Si Si O O O Si Si O Si O Si O Si O Si O Si O O Si O Si O O O O Si O O O O O O O O O O Si O Si O Si O O O O O Si O O O O O Hf O Hf Hf Hf Hf O O O O Hf O O Hf O O Hf O O Hf O O Hf O O O Hf O O O O Hf O Hf Hf O O O Hf O Hf O Hf O Hf O O Hf O O O O O O O O O O Hf Hf O Hf O Hf O O Hf O O O O O O O Li Li Li Sc Sc Sc O O Sc Li", "tags": "0001011001011100000101101101110001101010100110110100101011000011010100011111211122112121222222122211211121212212221112121112222121121121221221121111111111111111", "positions_angstrom": [[5.747, 2.725, 7.643], [1.735, 3.892, 5.674], [0.318, 4.396, 7.821], [6.208, 3.107, 9.145], [6.294, 5.914, 7.503], [4.878, 4.152, 11.567], [10.347, 4.386, 10.447], [0.259, 4.372, 6.193], [9.318, 0.576, 5.412], [8.441, 6.012, 12.11], [5.131, 6.697, 5.407], [10.014, 9.96, 11.016], [0.37, 5.121, 9.23], [0.642, 2.097, 16.559], [8.843, 1.992, 6.073], [10.344, 5.91, 5.79], [7.461, 5.685, 8.605], [9.013, 8.357, 6.052], [1.593, 8.544, 7.776], [7.405, 9.38, 12.316], [6.5, 4.325, 5.452], [5.51, 8.932, 9.913], [0.009, 10.234, 12.482], [5.953, 2.95, 6.054], [1.498, 8.103, 9.326], [6.565, 7.963, 12.1], [3.918, 0.04, 8.639], [6.879, 10.184, 16.431], [8.537, 2.655, 14.0], [4.245, 8.955, 9.001], [9.634, 3.344, 5.583], [9.035, 6.769, 6.254], [1.346, 0.962, 8.445], [3.098, 4.689, 13.81], [5.482, 2.77, 12.215], [6.416, 5.857, 5.873], [0.37, 8.852, 10.174], [2.049, 9.017, 6.294], [6.725, 1.891, 10.09], [10.226, 0.905, 8.476], [7.247, 6.636, 9.894], [4.352, 7.884, 7.746], [3.193, 3.701, 6.402], [1.141, 6.499, 9.291], [7.046, 6.468, 11.542], [0.735, 9.336, 5.436], [2.975, 8.379, 9.942], [5.837, 5.451, 11.788], [9.304, 1.963, 7.642], [6.684, 1.784, 11.733], [8.743, 6.346, 7.827], [9.842, 10.011, 7.749], [4.552, 5.143, 14.353], [4.4, 3.028, 5.489], [8.46, 9.356, 11.056], [3.531, 5.275, 6.883], [4.999, 3.873, 9.932], [3.417, 4.5, 12.147], [7.236, 1.981, 5.738], [2.794, 10.474, 6.401], [9.833, 9.723, 6.149], [7.792, 6.409, 5.299], [3.625, 8.917, 15.557], [8.083, 2.33, 12.371], [3.943, 6.858, 6.509], [9.86, 0.802, 10.053], [7.516, 4.09, 8.922], [7.364, 2.24, 17.329], [2.828, 7.73, 5.696], [3.059, 2.506, 7.524], [2.815, 0.906, 7.754], [6.465, 0.213, 12.151], [9.426, 10.491, 18.338], [4.966, 3.164, 16.297], [0.648, 6.908, 17.647], [2.882, 5.502, 19.019], [0.502, 5.52, 22.271], [7.298, 3.45, 14.661], [7.589, 3.723, 18.546], [0.239, 1.589, 18.407], [2.253, 8.184, 21.166], [7.501, 5.52, 22.271], [9.394, 5.189, 18.816], [9.192, 8.105, 18.985], [7.502, 6.773, 20.687], [7.474, 5.11, 17.13], [9.251, 8.184, 21.169], [5.634, 8.161, 18.992], [7.499, 4.049, 20.883], [5.748, 2.933, 21.173], [0.5, 9.299, 20.883], [9.25, 4.372, 22.698], [7.502, 0.268, 22.277], [7.499, 1.522, 20.695], [9.713, 3.83, 13.793], [0.501, 0.267, 22.277], [5.756, 9.621, 22.698], [2.251, 4.37, 22.7], [0.984, 5.036, 18.759], [3.92, 10.252, 16.461], [7.504, 9.301, 20.88], [10.034, 5.622, 15.837], [8.989, 6.506, 17.443], [5.809, 0.239, 18.708], [5.746, 1.565, 22.649], [4.963, 8.548, 14.727], [2.249, 6.813, 22.638], [0.488, 8.956, 18.271], [5.751, 6.816, 22.641], [4.0, 5.52, 22.269], [5.676, 1.29, 16.975], [3.998, 4.047, 20.881], [9.249, 9.619, 22.701], [9.253, 1.563, 22.649], [6.011, 4.758, 15.628], [8.036, 9.3, 13.786], [9.098, 5.935, 14.026], [2.248, 1.56, 22.652], [1.231, 7.253, 15.509], [5.748, 4.375, 22.695], [4.021, 7.054, 18.413], [5.64, 3.472, 19.074], [0.15, 9.013, 16.284], [2.249, 2.93, 21.176], [0.501, 6.772, 20.686], [4.001, 6.773, 20.685], [2.254, 9.618, 22.696], [10.198, 7.599, 14.117], [9.253, 6.814, 22.643], [1.677, 0.16, 18.384], [2.464, 8.384, 19.069], [0.501, 1.52, 20.694], [4.818, 5.546, 17.277], [3.816, 1.752, 17.921], [9.249, 2.932, 21.174], [3.794, 3.808, 17.975], [3.998, 1.521, 20.694], [5.754, 8.184, 21.166], [7.346, 6.419, 14.772], [4.003, 0.268, 22.276], [4.006, 9.3, 20.882], [9.312, 2.783, 19.128], [7.463, 9.504, 18.312], [0.501, 4.047, 20.884], [2.466, 3.304, 14.348], [7.572, 7.905, 17.054], [1.872, 3.097, 19.056], [1.867, 4.511, 16.97], [2.261, 8.874, 14.657], [1.947, 5.79, 14.237], [2.45, 1.075, 16.62], [7.252, 8.647, 9.618], [4.715, 8.493, 11.602], [9.977, 9.912, 14.396], [0.881, 3.72, 15.427], [3.737, 0.027, 18.937], [3.182, 7.675, 16.591], [9.17, 1.284, 14.537], [6.816, 8.465, 15.275], [9.717, 3.256, 11.698]]}, "structure_after_r2SCAN": {"cell_angstrom": [10.5, 10.5, 28.0], "elements": "O O O Si O Si O Si O O O Si Si O Si O Si O O Si O O O Si Si O O O Si Si O Si O Si O Si O Si O Si O O Si O Si O O O O Si O O O O O O O O O O Si O Si O Si O O O O O Si O O O O O Hf O Hf Hf Hf Hf O O O O Hf O O Hf O O Hf O O Hf O O Hf O O O Hf O O O O Hf O Hf Hf O O O Hf O Hf O Hf O Hf O O Hf O O O O O O O O O O Hf Hf O Hf O Hf O O Hf O O O O O O O Li Li Li Sc Sc Sc O O Sc Li", "tags": "0001011001011100000101101101110001101010100110110100101011000011010100011111211122112121222222122211211121212212221112121112222121121121221221121111111111111111", "positions_angstrom": [[5.747, 2.725, 7.643], [1.735, 3.892, 5.674], [0.318, 4.396, 7.821], [6.24, 3.071, 9.143], [6.294, 5.914, 7.503], [4.946, 4.074, 11.55], [10.652, 4.22, 10.479], [0.259, 4.372, 6.193], [9.318, 0.576, 5.412], [8.526, 5.883, 11.995], [5.131, 6.697, 5.407], [10.052, 9.92, 10.999], [0.527, 5.036, 9.261], [0.811, 1.786, 16.398], [8.843, 1.992, 6.073], [10.344, 5.91, 5.79], [7.461, 5.685, 8.605], [9.013, 8.357, 6.052], [1.593, 8.544, 7.776], [7.475, 9.312, 12.301], [6.5, 4.325, 5.452], [5.508, 8.926, 9.935], [0.098, 10.146, 12.449], [5.953, 2.95, 6.054], [1.515, 8.072, 9.318], [6.648, 7.893, 12.072], [3.918, 0.04, 8.639], [7.014, 9.981, 16.317], [8.633, 2.506, 13.895], [4.246, 8.953, 9.021], [9.634, 3.344, 5.583], [9.035, 6.769, 6.254], [1.346, 0.962, 8.445], [3.142, 4.519, 13.706], [5.569, 2.688, 12.172], [6.416, 5.857, 5.873], [0.362, 8.8, 10.128], [2.049, 9.017, 6.294], [6.766, 1.818, 10.03], [10.226, 0.905, 8.476], [7.234, 6.628, 9.881], [4.352, 7.884, 7.746], [3.193, 3.701, 6.402], [1.203, 6.462, 9.262], [7.107, 6.392, 11.53], [0.735, 9.336, 5.436], [2.978, 8.372, 9.932], [5.903, 5.371, 11.767], [9.304, 1.963, 7.642], [6.754, 1.694, 11.678], [8.743, 6.346, 7.827], [9.842, 10.011, 7.749], [4.605, 4.938, 14.25], [4.4, 3.028, 5.489], [8.502, 9.32, 11.026], [3.531, 5.275, 6.883], [5.026, 3.817, 9.914], [3.458, 4.39, 12.047], [7.236, 1.981, 5.738], [2.794, 10.474, 6.401], [9.833, 9.723, 6.149], [7.792, 6.409, 5.299], [3.739, 8.69, 15.404], [8.185, 2.187, 12.268], [3.943, 6.858, 6.509], [9.888, 0.772, 10.05], [7.516, 4.09, 8.922], [7.522, 2.052, 17.14], [2.828, 7.73, 5.696], [3.059, 2.506, 7.524], [2.815, 0.906, 7.754], [6.514, 0.131, 12.131], [9.557, 10.25, 18.226], [5.065, 2.929, 16.148], [0.752, 6.685, 17.492], [2.976, 5.238, 18.888], [0.633, 5.239, 22.111], [7.404, 3.323, 14.525], [7.732, 3.493, 18.405], [0.389, 1.33, 18.263], [2.384, 7.904, 21.006], [7.632, 5.24, 22.111], [9.502, 4.96, 18.686], [9.314, 7.855, 18.845], [7.634, 6.492, 20.527], [7.55, 4.908, 17.018], [9.382, 7.903, 21.009], [5.716, 7.928, 18.832], [7.631, 3.768, 20.723], [5.88, 2.652, 21.013], [0.632, 9.019, 20.723], [9.381, 4.092, 22.538], [7.634, -0.012, 22.117], [7.63, 1.242, 20.535], [9.823, 3.655, 13.649], [0.633, -0.013, 22.117], [5.887, 9.341, 22.538], [2.383, 4.09, 22.54], [1.089, 4.778, 18.64], [4.056, 9.99, 16.342], [7.635, 9.021, 20.72], [10.102, 5.382, 15.712], [9.081, 6.274, 17.328], [5.967, 0.014, 18.59], [5.878, 1.284, 22.489], [5.064, 8.371, 14.522], [2.381, 6.532, 22.478], [0.623, 8.712, 18.17], [5.882, 6.535, 22.481], [4.131, 5.24, 22.109], [5.831, 1.086, 16.875], [4.129, 3.767, 20.721], [9.38, 9.339, 22.541], [9.384, 1.282, 22.489], [6.073, 4.554, 15.531], [8.137, 9.197, 13.743], [9.176, 5.76, 13.934], [2.38, 1.28, 22.492], [1.33, 7.063, 15.393], [5.88, 4.094, 22.535], [4.122, 6.796, 18.282], [5.779, 3.181, 18.896], [0.307, 8.852, 16.175], [2.38, 2.65, 21.016], [0.632, 6.492, 20.526], [4.133, 6.492, 20.526], [2.385, 9.338, 22.536], [10.253, 7.429, 14.042], [9.385, 6.533, 22.483], [1.824, -0.095, 18.278], [2.581, 8.105, 18.912], [0.632, 1.24, 20.534], [4.907, 5.297, 17.153], [3.946, 1.494, 17.792], [9.38, 2.652, 21.015], [3.894, 3.537, 17.854], [4.13, 1.241, 20.534], [5.885, 7.904, 21.007], [7.42, 6.251, 14.639], [4.135, -0.013, 22.116], [4.137, 9.02, 20.722], [9.47, 2.55, 18.956], [7.61, 9.285, 18.202], [0.632, 3.767, 20.724], [2.513, 3.117, 14.184], [7.693, 7.7, 16.932], [1.997, 2.839, 18.891], [1.941, 4.267, 16.827], [2.372, 8.664, 14.511], [2.004, 5.625, 14.1], [2.588, 0.785, 16.503], [7.25, 8.614, 9.642], [4.789, 8.514, 11.735], [10.085, 9.783, 14.371], [0.95, 3.461, 15.319], [3.9, -0.246, 18.798], [3.309, 7.43, 16.42], [9.254, 1.154, 14.471], [6.91, 8.276, 15.181], [9.88, 3.2, 11.733]]}, "run_times": ["melt and quench of 2 cells with the learned potential PET-MAD, 64 runs (160 atoms): 2,253 to 5,041 s each on 4 vCPUs (AMD EPYC, Intel Xeon).", "r²SCAN relaxation, 128 runs (160 atoms): 98 to 742 s each on 16 vCPUs (AMD EPYC, Intel Xeon).", "HSE06 single point, 4 runs (160 atoms): 437 to 565 s each on 16 vCPUs (AMD EPYC)."]}